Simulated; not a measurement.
{"formula": "Mg2AgAuGa", "space_group": "P2_1/m", "property": "Bader charges", "method": {"name": "r²SCAN, with Bader's analysis of the density", "program": "our DFT code", "known_error": "In our tests on over 100 crystals, our DFT code's and VASP's mean charges of an element differed by 0.01 e in the median, and by about 0.3 e at most, in perchlorates, where our DFT code's match a calculation with all the electrons."}, "notes": ["A Bader charge is not an oxidation state: in a salt it's usually smaller, and in an alloy it also counts how the atoms share the space.", "Our own script averages the atoms' charges, and gives any maximum of the density on a bond between two like atoms of a non-metal or metalloid to those atoms.", "Electrons between the atoms, as in an electride, count as an atom's unless the density has a maximum there.", "The values leave out spin–orbit coupling."], "values": {"mean_charges_e": {"Mg": 1.57, "Ag": -1.1, "Au": -2.03, "Ga": 0.0}, "mean_basin_volumes_Å3": {"Mg": 6.6, "Ag": 26.2, "Au": 33.3, "Ga": 18.5}}, "structure": {"cell": {"a": 5.955, "b": 4.365, "c": 7.518, "beta": 111.21}, "sites": [["Mg", "2e", 0.0278, 0.25, 0.1956], ["Mg", "2e", 0.6088, 0.25, 0.4162], ["Ag", "2e", 0.1025, 0.25, 0.6151], ["Au", "2e", 0.653, 0.25, 0.8044], ["Ga", "2e", 0.3385, 0.25, 0.9829]], "relaxed_in": "r²SCAN", "starting_structure": "a calculated one from the Alexandria database"}, "ground_state": {"method": "r²SCAN", "program": "our DFT code", "energy_above_hull_meV_per_atom": 41, "magnetic_order": "none"}, "run_times": {"this_property": ["Our DFT code, r²SCAN single point with Bader charges (10 atoms, 490 k-points): 18 s on 16 vCPUs (AMD EPYC)."]}}